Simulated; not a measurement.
{"formula": "La2S6O21", "space_group": "P-1", "property": "band gap", "method": {"name": "HSE06, without phonons or spin–orbit coupling, but for the values that name the coupling", "program": "dft"}, "notes": ["Coordinates of k are in the reciprocal axes of the conventional cell."], "structure": {"cell": {"a": 6.745, "b": 10.611, "c": 11.671, "alpha": 91.4, "beta": 97.29, "gamma": 95.63}, "sites": [["La", "2i", 0.1085, 0.0968, 0.2622], ["La", "2i", 0.3224, 0.4115, 0.7239], ["S", "2i", 0.0929, 0.8157, 0.4531], ["S", "2i", 0.146, 0.4452, 0.2331], ["S", "2i", 0.1829, 0.1643, 0.9381], ["S", "2i", 0.1947, 0.6725, 0.9121], ["S", "2i", 0.4215, 0.076, 0.7772], ["S", "2i", 0.4591, 0.7016, 0.542], ["O", "2i", -0.0102, 0.917, 0.1171], ["O", "2i", -0.0068, 0.4997, 0.6998], ["O", "2i", 0.0324, 0.4164, 0.1061], ["O", "2i", 0.0452, 0.81, 0.5701], ["O", "2i", 0.0614, 0.2466, 0.6326], ["O", "2i", 0.1682, 0.9407, 0.4203], ["O", "2i", 0.166, 0.7772, 0.8354], ["O", "2i", 0.2051, 0.1683, 0.0623], ["O", "2i", 0.2077, 0.2883, 0.8886], ["O", "2i", 0.2054, 0.3259, 0.2773], ["O", "2i", 0.2212, 0.7029, 0.0324], ["O", "2i", 0.2389, 0.0105, 0.716], ["O", "2i", 0.2729, 0.7275, 0.4435], ["O", "2i", 0.3173, 0.5326, 0.2162], ["O", "2i", 0.3284, 0.5854, 0.8731], ["O", "2i", 0.3793, 0.0942, 0.9116], ["O", "2i", 0.3679, 0.6214, 0.6235], ["O", "2i", 0.4219, 0.3653, 0.5301], ["O", "2i", 0.4097, -0.0022, 0.2095], ["O", "2i", 0.4481, 0.1765, 0.4115], ["O", "2i", 0.469, 0.2024, 0.7377]], "relaxed_in": "r²SCAN", "starting_structure": "a guess, made by putting other elements into another crystal's structure, and relaxing or resizing it with learned potentials"}, "values": {"band_gap_eV": 7.33, "gap_type": "direct", "valence_top_at": "zone-boundary point k = (0.5, 0, 0)", "conduction_bottom_at": "zone-boundary point k = (0.5, 0, 0)", "least_direct_gap_eV": 7.33, "band_gap_with_spin_orbit_eV": 7.25}, "ground_state": {"method": "r²SCAN", "program": "dft", "energy_above_hull_meV_per_atom": 0, "band_gap_eV": 5.06, "magnetic_order": "none"}, "notes_on_the_results": {"notes": ["The gap with spin–orbit coupling is HSE06's, less the 0.08 eV that the coupling takes from the gap in r²SCAN on this structure."], "on_the_method": {"known_error": "In our tests on 19 crystals other than halides to which it gave over 6 eV, HSE06 missed the measured gap, mostly an edge of absorption, by 0.65 eV on average, and was usually too narrow."}}, "run_times": {"this_property": ["HSE06 single point with band energies (58 atoms, 8 k-points, bands at 4 k-points): 31 s on 32 vCPUs (AMD EPYC).", "r²SCAN+SOC single point with band energies (58 atoms, 12 k-points, with a search for the band edges over many further k-points): 47 s on 16 vCPUs (AMD EPYC).", "Together these used 29 vCPU-minutes.", "Of these, the runs added for a study of the band edges with spin–orbit coupling (methods run: r²SCAN+SOC) used 13 vCPU-minutes.", "A calculation may also rest on runs that weren't added for it."]}}